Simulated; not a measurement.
{"formula": "ErCu4Au", "space_group": "F-43m", "property": "surface energy and work function", "of": {"face": "(1 1 1)", "terminations": ["Au, with Cu at 0.50 Å beneath it as cut", "3 Cu, with Er at 1.52 Å beneath it as cut"]}, "method": {"name": "r²SCAN on a slab", "program": "our DFT code", "known_error": "In our r²SCAN tests, work functions were 0.2 eV too low on average and up to 0.7 (37 faces of 16 crystals), and five elements' mean surface energies within 21% of measurement; compounds' are untested."}, "notes": ["The surface stress is rough: in our test on one face of a metal, it went from 0.8 to 1.9 N/m with the mesh and the thickness.", "The cut breaks 28.1 Cu–Au (2.91 Å), 14.0 Cu–Cu (2.47 Å), 14.0 Er–Cu (2.91 Å) and 4.7 Er–Au (3.04 Å) bonds per nm², for the two new faces together.", "The slab's two sides differ, so its energy and stress are their means, and any pair of numbers is in the order of the terminations.", "The slab is bare and stoichiometric. A learned potential (PET-OMat) chose its cut and starting positions, from which r²SCAN relaxed it, with its middle held. A reconstruction may have been missed, and no other thickness was tried.", "The values leave out spin–orbit coupling.", "The remaining notes are on the crystal's structure and ground state.", "Er is calculated as trivalent, with its 4f electrons held in the core, so their moment and levels are left out. Its PAW file is pslibrary's, regenerated with an added f projector that was set by agreement with VASP.", "The ground state's values with spin–orbit coupling are our DFT code's without it, plus the changes that VASP finds in r²SCAN, since our DFT code can't add it with our PAW files that hold 4f electrons in the core."], "values": {"mean_surface_energy_J_per_m2": 1.55, "work_function_eV": [4.58, 4.73], "mean_tensile_surface_stress_averaged_over_directions_N_per_m": 0.8, "outer_atoms_move_out_from_slab_middle_A": [{"Au": -0.23}, {"Cu": -0.03}]}, "structure": {"cell": {"a": 7.022}, "sites": [["Er", "4a", 0, 0, 0], ["Cu", "16e", 0.6243, 0.6243, 0.6243], ["Au", "4c", 0.25, 0.25, 0.25]], "relaxed_in": "r²SCAN", "starting_structure": "a calculated one from the Materials Project", "slab": {"atoms": 24, "thickness_A": 16.2, "surface_cell": {"a": 4.97, "b": 4.97, "gamma": 120.0}}}, "ground_state": {"method": "r²SCAN", "program": "our DFT code", "energy_above_hull_meV_per_atom": 0, "magnetic_order_without_4f_moments": "none"}, "notes_on_the_results": {"notes": ["Another cut of this face gives 1.57 J/m², as the mean of its two sides."]}, "run_times": {"this_property": ["The learned potential PET-OMat, first guess at the structure, which DFT may not use (6 atoms): 10 s on 4 vCPUs (AMD EPYC).", "The learned potential PET-OMat, screening and relaxations of candidate slabs, 3 runs (at most 112 atoms): from 54 s (1 face) to 2.7 min (7 faces) on 16 vCPUs (AMD EPYC), summing to 4.6 min.", "Our DFT code, r²SCAN relaxation in a fixed cell, 7 runs (cell with vacuum): from 25 s (24 atoms, 64 k-points, 4 steps) to 1.7 min (48 atoms, 32 k-points, 4 steps) on 16 vCPUs (AMD EPYC), summing to 7.0 min.", "Our DFT code, r²SCAN single point, 9 runs: from 25 s (24 atoms, 121 k-points, cell with vacuum) to 1.7 min (30 atoms, 88 k-points, cell with vacuum) on 16 vCPUs, summing to 9.3 min.", "Our DFT code, r²SCAN single point, 3 runs (6 atoms): from 89 s (1,936 k-points) to 5.0 min (2,376 k-points) on 4 vCPUs (AMD EPYC), summing to 9.1 min.", "Together these used 6.2 vCPU-hours.", "These runs were for 7 cuts of its faces together."]}}